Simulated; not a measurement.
{"formula": "CsNiCl3", "space_group": "P6_3/mmc", "property": "refractive index and optical absorption", "method": {"name": "r²SCAN+U+rVV10 by independent particles, moved to HSE06's gap, without excitons, local fields, phonons or spin–orbit coupling", "program": "dft", "known_error": "We have no test on magnets, and in our tests on 54 other crystals with direct gaps over 1.2 eV, it missed the refractive index measured below the gap by 3% on average."}, "notes": ["In a magnet one shift for all transitions is crude, and those within an ion's own shell, which colour many such crystals, are missing.", "The onsets share the error of HSE06's gap. In our tests on 44 magnetic insulators of 3d metals, HSE06 missed the measured gap, mostly an edge of absorption, by 0.7 eV on average, and was usually too wide.", "The remaining notes are on the crystal's structure and ground state.", "In our tests on five chlorides and bromides, the gap in r²SCAN with a U was up to 1.5 eV too narrow.", "r²SCAN+U+rVV10 can choose the wrong magnetic order, or give one to a crystal that really has none."], "caution": "Some of these results are doubtful; see the notes after them.", "values": {"refractive_index_at_long_wavelengths": 1.78, "electronic_permittivity": 3.16, "refractive_index_at_589_nm": 1.81, "refractive_index_at_589_nm_by_polarisation": {"across c": 1.8, "along c": 1.83}, "birefringence_at_long_wavelengths": 0.029, "birefringence_at_589_nm": 0.032, "abbe_number": 38, "onset_of_direct_absorption_at_1_per_μm_eV": 4.59, "onset_above_band_gap_eV": 0.12, "onset_of_direct_absorption_at_10_per_μm_eV": 5.06, "direct_absorption_at_589_nm_per_μm": 0, "efficiency_of_an_ideal_solar_cell_0.5_μm_thick_by_direct_absorption_percent": 0.0}, "structure": {"cell": {"a": 7.114, "c": 5.914}, "sites": [["Cs", "2c", "1/3", "2/3", 0.25], ["Ni", "2a", 0, 0, 0], ["Cl", "6h", 0.845, 0.69, 0.25]], "relaxed_in": "r²SCAN+U+rVV10 (U = 2.4 eV on Ni)", "starting_structure": "a measured one from the Crystallography Open Database"}, "measured": ["The measured refractive index is 1.812, for light polarised along c, on a powder (Swanson et al., NBS Monograph 25, Section 6, 1968).", "The measured refractive index is 1.711, for light polarised in the basal plane, on a powder (Swanson et al., NBS Monograph 25, Section 6, 1968).", "An index that is measured with visible or near-infrared light lies above its long-wavelength limit, and the more so the nearer the light is to the gap."], "ground_state": {"method": "r²SCAN+U+rVV10", "program": "dft", "energy_above_hull_meV_per_atom": 0, "magnetic_order": "antiferromagnetic"}, "notes_on_the_results": {"notes": ["Every transition is moved up by 1.06 eV, which makes the least direct gap 4.48 eV, as in HSE06. That is also its band gap.", "The transition across r²SCAN+U+rVV10's least direct gap is forbidden or nearly so: its Kane energy 2|p|²/m is under 0.01 eV. The first transition at that point whose mean Kane energy is 1 eV or more lies 2.59 eV higher.", "The polarisations' onsets lie close together: their spread, from where one reaches 1 per μm to where all do, is 0.04 eV.", "Up to 11 eV, the mean ε₂, smoothed, has peaks of 2.0 at 5.2 eV, 0.81 at 6.0 eV, 1.9 at 6.6 eV and 4.7 at 10.8 eV.", "The order of its spins splits polarisations that the given structure makes alike, so the spread of the onsets is unsure, and the birefringence may owe something to that order."]}, "run_times": {"this_property": ["HSE06 single point with band energies (20 atoms, 18 k-points, bands at 7 k-points, spin-polarised): 54 s on 16 vCPUs (AMD EPYC).", "r²SCAN+U+rVV10 single point with independent-particle optics, 2 runs (20 atoms, 126 k-points, spin-polarised): 55 s (1 k-point for the optics, 61 empty bands) and 28 min (114 empty bands) on 16 vCPUs (AMD EPYC).", "Together these used 8.0 vCPU-hours."]}}